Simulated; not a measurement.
{"formula": "La2Pd4SbAs3", "space_group": "P-4m2", "property": "relaxed structure and formation energy", "method": {"name": "r²SCAN", "program": "dft", "known_error": "On compounds other than oxides and halides in our tests, it missed measured formation enthalpies by 0.06 eV per atom and volumes by 1.6% on average. Its competing phases and elements may have used any of our builds. Put on one zero, their energies agreed within 0.13 meV per atom in nine of ten, but about one magnetic run in fifty ended in another state."}, "notes": ["A learned potential took the relaxation's first steps, and DFT finished it. No distortion of lower symmetry was looked for, except any that an order of spins or orbitals brings, so the crystal may be unstable against one.", "The values with spin–orbit coupling rest on a further run, with no atom moved. All the others leave it out.", "The hull is built from a list of measured and predicted phases of these elements, in the same method. Most of those were relaxed by a learned potential and then loosely by DFT, which in a few left the potential's cell as it was.", "In our tests the cohesive energies of 22 transition metals missed by 0.4 eV per atom on average, and a compound carries its elements' errors in proportion.", "The states at the Fermi level are averaged over about 0.1 eV.", "A label such as Pd1 counts that element's sites, in the structure's order.", "Our list of phases has no other structure of this formula, so none was compared."], "structure": {"cell": {"a": 4.471, "c": 10.28}, "sites": [["La", "2g", 0, 0.5, 0.236], ["Pd", "1a", 0, 0, 0], ["Pd", "1b", 0.5, 0.5, 0], ["Pd", "2g", 0, 0.5, 0.6335], ["Sb", "1c", 0.5, 0.5, 0.5], ["As", "1d", 0, 0, 0.5], ["As", "2g", 0, 0.5, 0.8732]], "relaxed_in": "r²SCAN", "before_relaxation": {"source": "a calculated one from the Alexandria database", "space_group": "P-4m2", "cell": {"a": 4.454, "c": 10.499}, "sites": [["La", "2g", 0, 0.5, 0.2347], ["Pd", "1a", 0, 0, 0], ["Pd", "1b", 0.5, 0.5, 0], ["Pd", "2g", 0, 0.5, 0.6368], ["Sb", "1c", 0.5, 0.5, 0.5], ["As", "1d", 0, 0, 0.5], ["As", "2g", 0, 0.5, 0.8725]]}}, "values": {"formation_energy_eV_per_atom": -0.965, "energy_above_hull_meV_per_atom": 47, "cohesive_energy_eV_per_atom": 4.51, "band_gap_eV": 0.0, "states_at_fermi_level_per_eV_per_atom": 0.45, "unenhanced_sommerfeld_coefficient_mJ_per_K2_per_mol_of_atoms": 1.06, "density_g_per_cm3": 8.49, "volume_Å3_per_atom": 20.55, "magnetic_order": "none", "formation_energy_with_spin_orbit_eV_per_atom": -0.962, "band_gap_with_spin_orbit_eV": 0.0, "states_at_fermi_level_with_spin_orbit_per_eV_per_atom": 0.45, "dimensions_of_bonding": 3, "is_polar": false, "nearest_neighbours_Å": {"Pd–As": 2.46, "Pd–Sb": 2.62, "La–Pd": 3.3}, "neighbours": {"La": "8 Pd (4 at 3.30 and 4 at 3.43 Å), 6 As (4 at 3.35 and 2 at 3.52 Å) and 2 Sb at 3.52 Å [1 more As at 3.73 Å]", "Pd1 and Pd2": "4 As at 2.59 Å, 4 Pd at 3.16 Å and 4 La at 3.30 Å [PdAs₄ tetrahedron, angles 105 to 120°]", "Pd3": "3 As (1 at 2.46 and 2 at 2.62 Å), 2 Sb at 2.62 Å and 4 La at 3.43 Å", "Sb": "4 Pd at 2.62 Å, 4 As at 3.16 Å and 4 La at 3.52 Å", "As1": "4 Pd at 2.62 Å, 4 Sb at 3.16 Å and 4 La at 3.52 Å", "As2": "5 Pd (1 at 2.46 and 4 at 2.59 Å) and 4 La at 3.35 Å"}, "lowest_mixture_of_other_formulas": [{"formula": "LaPd2As2", "space_group": "P4/nmm", "share_of_atoms": 0.5, "formation_energy_eV_per_atom": -1.013, "structure_is_by_analogy": true}, {"formula": "LaPdAs", "space_group": "P6_3/mmc", "share_of_atoms": 0.3, "formation_energy_eV_per_atom": -1.398, "structure_is_from": "the Materials Project"}, {"formula": "PdSb", "space_group": "P6_3/mmc", "share_of_atoms": 0.2, "formation_energy_eV_per_atom": -0.429, "structure_is_from": "the Materials Project"}], "energy_above_that_mixture_meV_per_atom": 47}, "notes_on_the_results": {"notes": ["Through its 6 As, La shares faces with 2 La, edges with 2 La, 9 Pd and 2 Sb, and corners with 8 La (La–As–La 127 to 141°), 10 Pd and 4 Sb. Through their 4 As, Pd1 and Pd2 each share edges with 4 La and 4 Pd, and corners with 8 La and 8 Pd (Pd–As–Pd 120°). Through its 3 As, Pd3 shares edges with 5 La and 2 Sb, and corners with 2 La, 10 Pd (Pd–As–Pd 106 to 120°) and 4 Sb. Through its 4 As, Sb shares edges with 4 La, 4 Pd and 4 Sb, and corners with 8 La, 8 Pd and 4 Sb (Sb–As–Sb 180°).", "The formation energy is relative to double hcp La, fcc Pd (ferromagnetic in r²SCAN, unlike the real metal; the moments lower that metal by about 10 meV per Pd atom), rhombohedral Sb and black As (not its usual form).", "No lower state came from starting with parallel spins."]}, "run_times": {"relaxation_and_ground_state": ["The learned potential PET-MAD, first guess at the structure, which DFT may not use (10 atoms): 15 s on 4 vCPUs (AMD EPYC).", "r²SCAN single point, 5 runs (10 atoms): from 14 s (192 k-points, light settings) to 31 s (432 k-points) on 4 vCPUs (AMD EPYC), summing to 1.8 min.", "r²SCAN relaxation (10 atoms, 196 k-points, 6 steps): 15 s on 16 vCPUs (AMD EPYC).", "r²SCAN single point with band energies (10 atoms, 256 k-points, bands at 121 k-points): 16 s on 16 vCPUs (AMD EPYC).", "r²SCAN single point with density of states (10 atoms, 147 k-points, 1,176-point k-mesh for the density of states): 14 s on 16 vCPUs (AMD EPYC).", "r²SCAN+SOC single point with density of states (10 atoms, 147 k-points, 1,176-point k-mesh for the density of states): 44 s on 16 vCPUs (AMD EPYC).", "Together these used 32 vCPU-minutes."]}}